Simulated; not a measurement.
{"formula": "Sr2AlSbO6", "space_group": "Fm-3m", "property": "dielectric response", "method": {"name": "r²SCAN perturbation theory, at 0 K", "program": "dft", "known_error": "In our tests against measurements, in r²SCAN, electronic permittivities of main-group and closed-shell compounds were typically 4% too high (65 crystals)."}, "notes": ["The indices and the reflectance, at normal incidence, hold well below the gap and above the vibrations, and the polarisability is by Clausius and Mossotti's relation.", "Tensors have x along a and y in the plane of a and b, and a Born tensor is that of the atom at its site's listed position, with a row for each direction of the field.", "The listed frequencies are harmonic, at Γ and transverse, with each degenerate set given once, and a negative one is imaginary. Stability away from Γ wasn't calculated.", "The values leave out spin–orbit coupling.", "The remaining notes are on the crystal's structure and ground state.", "The gap in r²SCAN is typically 20 to 30% too narrow, by our tests."], "caution": "Some of these results are doubtful; see the notes after them.", "structure": {"cell": {"a": 7.771}, "sites": [["Sr", "8c", 0.25, 0.25, 0.25], ["Al", "4a", 0, 0, 0], ["Sb", "4b", 0.5, 0.5, 0.5], ["O", "24e", 0.2464, 0, 0]], "relaxed_in": "r²SCAN", "starting_structure": "a calculated one from the Open Quantum Materials Database"}, "values": {"static_permittivity": null, "electronic_permittivity": 3.64, "ionic_permittivity": null, "refractive_index": 1.91, "principal_refractive_indices": [1.909, 1.909, 1.909], "birefringence": 0.0, "reflectance_below_the_gap": 0.098, "electronic_polarisability_Å3_per_formula_unit": 13.1, "static_permittivity_tensor": null, "electronic_permittivity_tensor": [[3.64, 0, 0], [0, 3.64, 0], [0, 0, 3.64]], "born_charges_e": [{"site": "Sr", "mean": 2.55}, {"site": "Al", "mean": 3.62}, {"site": "Sb", "mean": 4.43}, {"site": "O", "mean": -2.19, "tensor": [[-2.98, 0, 0], [0, -1.8, 0], [0, 0, -1.8]]}], "infrared_active_frequencies_cm-1": [156, 318, 417, 684], "permittivity_that_each_adds": null, "other_optical_frequencies_cm-1": [-51, 146, 276, 427, 537, 822], "highest_polar_longitudinal_frequency_cm-1": 792}, "ground_state": {"method": "r²SCAN", "program": "dft", "energy_above_hull_meV_per_atom": 0, "magnetic_order": "none"}, "notes_on_the_results": {"notes": ["The static permittivity is too unsure to count as a result. A vibration at Γ is imaginary, at 51i cm⁻¹, so in r²SCAN the crystal would distort, unless zero-point motion or heat holds it. The ions' response holds only at a minimum. Moving the atoms along the vibration at 51i cm⁻¹ would lower the space group to I4/m, R-3 or C2/m, or further, depending on how its components are combined. As calculated, the static permittivity would be 17.1.", "The lowest optical vibration's kinetic energy is 100% O, and the highest one's 100% O.", "The structure's symmetry forbids piezoelectricity."]}, "run_times": {"this_property": ["r²SCAN DFPT Γ-point phonons, permittivity and Born charges with their ground state (10 atoms, 5×5×5 k-mesh, 5×5×5 k-mesh for the density and further k-points of its own for the field's response): 13 s on 16 vCPUs (AMD EPYC)."]}}